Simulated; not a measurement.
{"formula": "Ba2RhZn", "space_group": "R3m", "property": "Bader charges", "method": {"name": "r²SCAN+rVV10, with Bader's analysis of an all-electron density by linearised augmented plane waves (LAPW), on the structure that was relaxed by PAW", "program": "The DFT code, after a first analysis in the DFT code", "known_error": "LAPW is used since a first analysis by PAW showed a very flat density between the atoms. There a small change of the density can create, remove or multiply the electrons outside the atoms, and the DFT code warns that even a small error or strain can change an atom's charge by over 1 e. We give no figure for LAPW's own error, and these values are for one functional, one volume and one k-mesh, and for its default basis. A larger basis can still change or remove a faint maximum."}, "notes": ["Sites are numbered by element in the order of the structure's list, and are given only where an element's atoms differ by 0.05 e or more.", "A Bader charge is not an oxidation state: in a salt it's usually smaller, and in an alloy it also counts how the atoms share the space.", "Our own script averages the atoms' charges, and gives any maximum of the density on a bond between two like atoms of a non-metal or metalloid to those atoms.", "Electrons between the atoms, as in an electride, count as an atom's unless the density has a maximum there."], "caution": "The crystal's structure or ground state is in some doubt; see the notes after the results.", "structure": {"cell": {"a": 4.426, "c": 25.045}, "sites": [["Ba", "3a", 0, 0, 0], ["Ba", "3a", 0, 0, 0.1677], ["Rh", "3a", 0, 0, 0.4167], ["Zn", "3a", 0, 0, 0.7506]], "relaxed_in": "r²SCAN+rVV10", "starting_structure": "a calculated one from the Alexandria database"}, "values": {"mean_charges_e": {"Ba": 0.79, "Rh": -1.32, "Zn": -0.25}, "charges_of_unlike_sites_e": {"Ba1": 0.71, "Ba2": 0.87}, "mean_basin_volumes_Å3": {"Ba": 45.3, "Rh": 30.3, "Zn": 20.6}}, "ground_state": {"method": "r²SCAN+rVV10", "program": "dft", "energy_above_hull_meV_per_atom": null, "magnetic_order": "ferromagnetic", "kind_of_order_is_decided_in_this_method": false}, "notes_on_the_results": {"notes": ["LAPW finds no maxima of the density that belong to no atom, but a small change of the density could create some.", "A run by PAW on the same build, with a cutoff of 700 eV, has no electrons outside the atoms, and the same charges within 0.01 e.", "The LAPW run was spin-polarised, and its cell of 4 atoms ended with an absolute magnetisation of 0.62 μB, for the first analysis's 0.62. Its warning lost_moment compares with the moments that it began with.", "The remaining notes are on the crystal's structure and ground state.", "The magnetic order is undecided, since no order with opposed spins was tried. DFT often gives a metal weak moments that the real one lacks, so this one's may not be real."]}, "run_times": {"this_property": ["r²SCAN+rVV10 single point with Bader charges, 2 runs (4 atoms, 1,728 k-points, spin-polarised): 64 to 67 s each on 16 vCPUs (AMD EPYC).", "r²SCAN+rVV10 all-electron LAPW single point with Bader charges (4 atoms, 1,728 k-points, spin-polarised): 21 min on 4 vCPUs (Intel Xeon).", "r²SCAN+rVV10 single point with Bader charges (4 atoms, 1,728 k-points, spin-polarised, 700 eV cutoff): 1.9 min on 4 vCPUs (Intel Xeon).", "Together these used 2.1 vCPU-hours."]}}